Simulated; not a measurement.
{"property": "core-level binding energies and their shifts (XPS)", "surface": "TiN(111), with a full layer of O in the places of the next N, and H on one O in three", "species": "AlCl3 (aluminium trichloride), adsorbed whole. Its Al is bonded to 1 O of the surface. It accepts 3 hydrogen bonds.", "structure_from": "r²SCAN+rVV10 in our DFT code relaxed it, after a search with a learned potential. It's the lowest structure found in which the adsorbate stays whole, and its reactions, which may lead lower, weren't searched for. In that functional it lies at -2.54 eV from the clean slab and the free adsorbate.", "series": ["Core levels after adsorption of the methylaluminium chlorides on TiN(111), with a full layer of O in the places of the next N, and H on one O in three, changing the number of Cl", "Core levels after adsorption of compounds of Al on TiN(111), with a full layer of O in the places of the next N, and H on one O in three, changing the ligands", "Core levels after adsorption of AlCl3 on the metals, nitrides and oxides that meet in selective deposition, changing the surface", "Core levels after adsorption of AlCl3 on TiN(111), changing how the surface is ended"], "slab": "The slab was cut from the bulk crystal, with 7 atomic layers, of which 4 are Ti. The lowest 3 are held at the bulk's places. A held layer of O covers its back. Here its cell has 48 Ti, 36 N, 24 O, 4 H, Al and 3 Cl in all, on 0.93 nm², which makes 1.08 of the added species per nm². The full, ordered layer is an idealised ending.", "definition": "A binding energy is the energy that takes one electron out of that atom's core shell, with the other electrons relaxed and the nuclei held, as in the main line of an X-ray photoelectron spectrum (XPS). It counts from the Fermi level. For a shift from a gas, the clean face's work function is added. A shift is this line less the other, so that a positive one is a higher binding energy. Its initial-state part is the change in the depth of the shell's Kohn–Sham level without a hole, and its final-state part is the rest, which is negative where the hole is better screened. Satellites, multiplets and vibrations are left out.", "method": "Plane-wave PAW DFT in VASP 6.6.1, in r²SCAN, RPBE and PBEsol, all on that one structure, with a cutoff of 450 eV, real-space projectors, Gaussian smearing of 0.15 eV, a shifted 3×3 mesh, and the Coulomb kernel cut off across the vacuum. The PAW files are Ti_sv, N_GW, O, H, Al_GW and Cl_GW. Each energy is the difference of two self-consistent total energies, with and without the hole (ΔSCF). The hole is spherical and has no spin, and the rest of the core is frozen. The runs have no spin. The electron goes to the Fermi level. Our own classical correction, for a charge and its mirror image with the calculated dipole, takes out the repulsion of the hole's periodic images. Charges are Bader's, from critic2, and count the hole's own. They're only a rough guide to a shift, since a hole makes its atom's basin swell, and the border between two atoms of one element moves easily. So a species' gain of Bader electrons overstates what the hole draws from the slab, most of all where its atom is bonded to the surface. A bond here is a distance within about 0.4 Å of the sum of two covalent radii.", "scale": "The calculation gives only differences, so each functional is made to match one measured line of each element, which no shift depends on: Al 2p3/2 at 72.7 eV from the Fermi level in aluminium (as given by Preobrajenski et al., 2021); Cl 2p3/2 at 207.39 eV in HCl gas (as given by Beach, 1985); O 1s at 539.9 eV in H2O gas (as given by Ozaki et al., 2016); N 1s at 405.52 eV in NH3 gas (as given by Jana and Herbert, 2023); Ti 2p3/2 at 453.8 eV from the Fermi level in titanium (as given by the X-Ray Data Booklet).", "known_errors": "Our lab check was on faces of metals, clean and with atoms or small molecules. r²SCAN missed 19 measured shifts of the substrate's own top atoms by 0.07 eV on average, or 20% of their mean size (RPBE by 0.06 eV and PBEsol by 0.06 eV), and by 0.1 at most, and had the right sign in 15 of the 15 of 0.2 eV or more. It missed 34 binding energies by 0.20 eV on average, or 0.05% (RPBE by 0.26 eV and PBEsol by 0.27 eV), and by 0.7 at most. In a change of those from one species or surface to another it missed by 0.29 eV, or 23% of the changes' mean size. That met our own marks. It had no case like this one, with such a species on this sort of substrate, so these values' errors may be larger. The scale of Al and Ti is set in a metallic crystal, and carries over to other materials less well. On such scales r²SCAN's binding energies of gases were off from measurements by -0.1 to +0.1 eV for Sn, -1.2 to -0.3 eV for Ti, -1.1 to -0.3 eV for Cr, +0.3 to +0.4 eV for Fe and +0.2 to +0.9 eV for Co (at most 0.3%), and no other element was tested. A distance between such a line and another element's has that error too, and shifts between like compounds should be surer. On the molecules by which we chose the PAW files, r²SCAN's shifts differed on average from those of all-electron PySCF, whose whole core relaxes, by 0.15 eV for Al (6%; 6 molecules; 0.09 eV in the final-state part alone), 0.09 eV for Cl (3%; 7 molecules; 0.03 eV in the final-state part alone), 0.03 eV for O (2%; 8 molecules; 0.05 eV in the final-state part alone), 0.04 eV for N (1%; 8 molecules; 0.02 eV in the final-state part alone) and 0.09 eV for Ti (3%; 3 molecules; 0.10 eV in the final-state part alone). In tests on Al, Cu or Ru, a line moved by 0.02 eV on average and 0.07 at most with the holes twice as far apart, at the same coverage (6 holes, in PBEsol); by 0.01 eV on average and 0.02 at most with a finer k-mesh (6 holes, in PBEsol); by 0.04 eV on average and 0.14 at most with a cutoff of 600 eV and exact projectors (6 holes, in r²SCAN). At the top of a tall species the holes' distance moved one by 0.11 eV. No thicker slab of a metal was tested. No shift of a surface species from a free molecule was checked against measurements, and such a one also has the error of the face's vacuum level. The lines are for this coverage, and include the field of the species in the other cells. In three PBEsol tests outside metals, a quarter of the coverage moved a line by 0.14 to 0.37 eV, or 14 to 27% of the species' change to the vacuum level. A line also depends on its structure: bonds 0.02 Å shorter moved one molecule's Hf 4f by 0.22 eV.", "substrate": {"about": "Its own lines are of a hole in a supercell of 128 atoms of the bulk crystal, at the slab's calculated lattice. The scales' crystals have lattices of their own, so even a pure metal's line can differ a little from the one that sets its scale.", "binding_energy_eV": {"Ti 2p3/2": {"r²SCAN": 454.73, "RPBE": 454.75, "PBEsol": 454.76}, "N 1s": {"r²SCAN": 397.22, "RPBE": 397.22, "PBEsol": 397.43}}, "clean_face's_work_function_eV": {"r²SCAN": 3.48, "RPBE": 3.35, "PBEsol": 3.56}, "work_function_with_the_species_in_r²SCAN_eV": 5.22}, "lines": [{"line": "Al 2p3/2", "atom": "Al1", "which_is": "Al in AlCl3, bonded to 3 Cl, and to O of the surface", "atoms_like_it_with_itself": 1, "bond_lengths_ang": {"Cl": [2.15, 2.15, 2.15], "surface O": [1.81]}, "height_over_the_clean_face's_outermost_heavy_atom_ang": 1.9, "binding_energy_eV": {"r²SCAN": 75.35, "RPBE": 75.17, "PBEsol": 75.04}, "shifts": [{"from": "free AlCl3's Al bonded to 3 Cl", "eV": {"r²SCAN": -3.81, "RPBE": -3.87, "PBEsol": -3.81}, "initial-state_part_in_r²SCAN_eV": -2.05, "final-state_part_in_r²SCAN_eV": -1.76}], "in_r²SCAN": {"bader_charge_without_and_with_the_hole_e": [2.41, 2.58], "species'_gain_of_bader_electrons_with_the_hole": 0.43, "correction_for_the_hole's_images_already_included_eV": -0.15}}, {"line": "Cl 2p3/2", "atom": "Cl2", "which_is": "Cl in AlCl3, bonded to Al", "atoms_like_it_with_itself": 3, "bond_lengths_ang": {"Al": [2.15]}, "hydrogen_bonds": ["accepted from O, 1.99 Å from the H"], "height_over_the_clean_face's_outermost_heavy_atom_ang": 2.7, "binding_energy_eV": {"r²SCAN": 199.62, "RPBE": 199.6, "PBEsol": 199.59}, "shifts": [{"from": "free AlCl3's Cl bonded to Al", "eV": {"r²SCAN": -3.33, "RPBE": -3.39, "PBEsol": -3.3}, "initial-state_part_in_r²SCAN_eV": -1.75, "final-state_part_in_r²SCAN_eV": -1.58}], "in_r²SCAN": {"bader_charge_without_and_with_the_hole_e": [-0.77, 0.0], "species'_gain_of_bader_electrons_with_the_hole": 0.24, "correction_for_the_hole's_images_already_included_eV": -0.29}}, {"line": "O 1s", "atom": "O3", "which_is": "surface O bonded to 3 Ti, and to Al of the species", "atoms_like_it_with_itself": 1, "bond_lengths_ang": {"Ti": [2.12, 2.13, 2.13], "species Al": [1.81]}, "height_over_the_clean_face's_outermost_heavy_atom_ang": 0.1, "binding_energy_eV": {"r²SCAN": 531.32, "RPBE": 531.15, "PBEsol": 531.35}, "in_r²SCAN": {"bader_charge_without_and_with_the_hole_e": [-1.47, -0.91], "correction_for_the_hole's_images_already_included_eV": -0.03}}], "agreement_of_the_functionals": {"shifts_whose_sign_they_agree_on": 2, "shifts_whose_sign_they_disagree_on": 0, "their_mean_span": "0.08 eV, or 2% of the shifts' mean size"}, "clean_face's_top_atoms'_binding_energies_in_r²SCAN_eV": ["O bonded to H and 3 Ti, 0.0 Å deep: 532.67", "O bonded to 3 Ti, 0.1 Å deep: 530.14"], "structure": {"about": "In Å, with z along the outward normal. The atoms with lines are numbered, and the rest of the species and the slab's nearest atoms follow.", "cell_ang": [[10.347, 0.0, 0.0], [-5.174, 8.961, 0.0], [0.0, 0.0, 23.0]], "atoms": ["Al1 0.00 0.00 0.00", "Cl2 1.61 -1.19 0.79", "O3 0.00 0.00 -1.81", "Cl -1.84 -0.79 0.79", "Cl 0.23 1.99 0.79", "H 2.48 -1.48 -0.97", "H 0.03 2.89 -0.97", "H -2.52 -1.42 -0.97", "Ti -1.71 0.05 -3.06", "Ti 0.81 -1.51 -3.06", "Ti 0.91 1.46 -3.06", "O 2.60 -1.50 -1.95", "O 0.00 3.00 -1.95", "O -2.60 -1.50 -1.95", "N 1.73 -0.01 -4.22", "N -0.87 -1.49 -4.22", "N -0.86 1.50 -4.22", "O 2.58 1.49 -2.02", "O -2.58 1.50 -2.02", "O -0.01 -2.98 -2.02"]}, "run_times": ["the ground state of a slab in VASP, in PBEsol and then RPBE and then r²SCAN (116 atoms): 3,737 s on 16 vCPUs (AMD EPYC).", "a core hole of a slab in VASP, in PBEsol and then RPBE and then r²SCAN, 3 runs (116 atoms): 2,113 to 2,324 s each on 16 vCPUs (AMD EPYC)."]}